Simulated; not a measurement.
{"subject": "Diffusion of one Mn adatom on bare monoclinic ZrO₂(-111)", "series": ["Adatoms on bare monoclinic ZrO₂(-111), in which the adatom changes", "Mn adatoms on bare faces of compounds and semiconductors, in which the substrate changes"], "substrate": "The cell has Zr₃₆O₇₂ and one adatom, in 11.97 × 12.18 Å at 114°, and is 24.3 Å high. The slab was cut from the bulk crystal, with 3 trilayers, of which the lowest is held. Its back is bare. Its lattice constants are r²SCAN+rVV10's. The clean slab was relaxed in each semilocal method, also from one random shake, which found nothing lower by over 0.02 eV.", "method": {"r²SCAN+rVV10": "Plane-wave PAW in the DFT code, with a cutoff of 570 eV (the middle of a smooth one), 2 × 2 k-points centred on Γ, Gaussian smearing of 0.01 eV extrapolated to zero, and a dipole correction. Spin is collinear, with a free moment. Each site and saddle is converged to 0.03 eV/Å on DFT's own forces, and each saddle's DFT curvature along its path is negative or nearly zero, unless a doubt says otherwise. Forces had an SCF tolerance of 1e-6 eV an atom, which is looser than the default. Each energy had the default, and the program's search for lower electronic states.", "rev-vdW-DF2": "Converged in the same way in the same cell, with a cutoff of 510 eV. r²SCAN+rVV10's points didn't give its barriers, so it had a search of its own, from those paths.", "PBEsol": "Converged in the same way in the same cell, with a cutoff of 510 eV. Its points began at r²SCAN+rVV10's, and it had no search of its own for other sites or paths.", "HSE06+D3(BJ)": "Single points on r²SCAN+rVV10's structures, at 510 eV, with the search for lower electronic states. D3 has its published weights, under which its coefficients can jump along a path, so the barriers are HSE06's without it. Only each route's highest saddle was repeated.", "search": "The learned potential PET-OMat-S v1.0.0, corrected to this case's 219 r²SCAN+rVV10 points, proposed the structures. From 30 unlike places it found 10 sites and traced 24 paths between sites. Exchange with the surface's atoms isn't covered. Every energy here is DFT's, but which sites a saddle joins, and the stability of each point in other directions, rest on that corrected potential. One more round let routes stop at minima beneath the surface that lie above the lowest site, and gave no clearly lower route on the corrected potential.", "left_out": "The energies have no zero-point or thermal part, and no spin–orbit coupling. The cell is neutral, and the surface has no defects but those named."}, "known_errors": ["Against 87 measured barriers on flat faces, mostly of metals, r²SCAN+rVV10's median error is 26% (0.08 eV), more often too high than too low, which misses our mark of 20%. Between cases that share an adatom or a substrate and differ by over 0.1 eV, it has the right order in 169 of 186 pairs, with a mean error of 47% of the mean difference. The measurements have errors too, and those of different laboratories sometimes differ severalfold. Only 9 of them aren't on metals (Ge(001), Si(001), TiO2(110), graphene), and there the median error is 31% (0.09 eV), or 26% in PBEsol.", "Against 26 measured adsorption energies of metal atoms, nearly all on metals, r²SCAN+rVV10's median error is 26% (0.53 eV; always guessing the measured median gives 15%), and it binds too strongly in 21. That misses our mark of 10%.", "A harder search from other starts, begun on another potential, was made for 19 random cases of this sort (4 slower ones, on the less symmetric faces above all, had not ended, and may do worse). It changed 1 of 18 barriers by over 0.03 eV (+0.12 eV), and 3 more had a value in only one of the searches. Rearranged structures are only met by chance, and it met one over 0.1 eV below the usual search's lowest in 4 of those cases. In one its lowest site was 0.1 eV (3%) lower.", "Thicker or wider slabs of this sort weren't tried with an adatom."], "meanings": "An adsorption energy is from the clean slab and the free atom, and is negative where the atom binds. A barrier for hopping is the highest saddle on the lowest route that was found from the adatom's lowest site to a copy of it, less that site's energy. A structure counts as rearranged, and not as a site, if an atom of the slab has left its place, or if the adatom lies over 2 Å below where it would touch the slab from above (by covalent radii).", "doubts": ["Some of these results are doubtful; see the notes after them."], "energies_eV": {"barrier for hopping, in the easiest direction": {"r²SCAN+rVV10": 0.983, "rev-vdW-DF2": 0.88, "PBEsol": 1.077, "HSE06": 0.986}, "barrier for hopping, in any other direction": {"rev-vdW-DF2": 0.955}, "adsorption energy": {"r²SCAN+rVV10": -1.807, "rev-vdW-DF2": -1.554, "PBEsol": -1.899, "HSE06+D3(BJ)": -1.577}}, "not_found": ["The barrier for hopping in any other direction isn't given in r²SCAN+rVV10, PBEsol and HSE06, as r²SCAN+rVV10's lowest route runs below the site from which it starts, by 0.23 eV on the corrected potential (though DFT converged no well as deep), so the atom may be trapped on the way. That route's top lies 0.99, 1.09 and 0.92 eV above the site."], "agreement_between_methods": ["The barrier for hopping spans 0.197 eV among these 4 methods, or 20% of their mean size.", "The adsorption energy spans 0.345 eV among these 4 methods, or 20% of their mean size.", "They agree on the sign of each energy that more than one of them gives."], "rates_per_second": {"about": "At 25, 100, 250 and 400 °C, for crossing one copy of that saddle from the site that its barrier counts from, by transition-state theory with no tunnelling or recrossing. Every method takes r²SCAN+rVV10's prefactors, which treat the adatom alone, on a held slab, as a quantum harmonic oscillator. The prefactors haven't been checked against measurements, and an error of 0.1 eV in a barrier changes a rate 49-fold at 25 °C and 5.6-fold at 400 °C.", "hopping, in the easiest direction": {"prefactor": "1.2e13, 1.2e13, 1.2e13, 1.2e13 (from vibrations of 4.0, 4.6 and 6.2 THz at the site, and 2.3 and 4.2 THz across the saddle)", "r²SCAN+rVV10": "3.0e-4, 6.5e-1, 4.1e3, 5.2e5", "rev-vdW-DF2": "1.7e-2, 1.6e1, 4.0e4, 3.1e6", "PBEsol": "7.8e-6, 3.5e-2, 5.0e2, 1.0e5", "HSE06": "2.7e-4, 5.9e-1, 3.8e3, 4.9e5", "fastest_over_slowest": "2.1e3, 4.6e2, 79, 30"}, "hopping, in any other direction": {"prefactor": "1.9e13, 1.9e13, 1.9e13, 1.9e13 (from vibrations of 4.0, 4.6 and 6.2 THz at the site, and 1.1 and 5.6 THz across the saddle)", "rev-vdW-DF2": "1.4e-3, 2.4e0, 1.2e4, 1.3e6"}}, "routes_in_r²SCAN+rVV10": {"barrier for hopping, in the easiest direction": "On the corrected potential the route has 7 moves, of 0.8, 1.5, 1.5, 1.0, 2.6, 1.5 and 0.8 Å, and advances by (6.3, 3.7) Å."}, "sites_and_saddles_in_r²SCAN+rVV10": {"lowest site": {"nearest_neighbours_A": "1 O at 2.04, 1 O at 2.10, 1 Zr at 2.87, 1 O at 2.95, 1 Zr at 3.07", "height_over_the_clean_slab's_outermost_atom_A": 0.93, "most_displaced_atom_of_the_slab": "O, by 1.00 Å, with its neighbours 1 Mn at 2.04, 1 Zr at 2.06, 1 Zr at 2.14 Å", "adatom's_Bader_charge_e": 0.47, "adatom's_Hirshfeld_moment_muB": 4.88, "cell's_moment_muB": 5.0, "highest_filled_and_lowest_empty_level_at_the_sampled_k_points_from_the_vacuum_eV": {"r²SCAN+rVV10": [-4.26, -2.88], "HSE06+D3(BJ)": [-4.35, -2.44]}, "atoms_around_the_adatom_A": "Mn 0.00 0.00 0.00; O -1.39 1.17 -0.94; O 1.44 1.23 -0.90; Zr -0.39 -2.00 -2.02; O 1.60 -1.19 -2.18; Zr 0.07 2.43 -1.87; Zr 2.72 0.53 -2.39; O -2.36 -1.15 -2.70; Zr -2.96 0.86 -2.24; O 1.08 1.56 -3.42; O -1.68 -3.45 -1.33; O 0.86 -3.60 -1.86"}, "saddle of the hop in the easiest direction": {"energy_over_the_lowest_site_eV": 0.983, "nearest_neighbours_A": "1 O at 2.30, 1 O at 2.85, 1 Zr at 2.87, 1 O at 3.21, 1 O at 3.27, 1 Zr at 3.40", "height_over_the_clean_slab's_outermost_atom_A": 1.17, "most_displaced_atom_of_the_slab": "O, by 0.32 Å", "adatom's_Bader_charge_e": 0.32, "adatom's_Hirshfeld_moment_muB": 5.08, "cell's_moment_muB": 5.0, "highest_filled_and_lowest_empty_level_at_the_sampled_k_points_from_the_vacuum_eV": {"r²SCAN+rVV10": [-4.35, -2.79], "HSE06+D3(BJ)": [-4.58, -2.37]}, "adatom's_rough_share_of_the_motion_along_the_path": 0.92, "atoms_around_the_adatom_A": "Mn 0.00 0.00 0.00; O 1.50 0.76 -1.57; O -1.98 -1.69 -1.16; Zr -0.42 1.28 -2.54; O 0.06 -0.72 -3.13; O 0.90 -2.71 -1.59; Zr 2.13 -1.21 -2.35; O -2.41 0.72 -2.39; Zr -0.97 -2.65 -2.61; O -1.55 3.08 -2.27"}, "saddle of the hop in another direction, whose barrier isn't given": {"energy_over_the_lowest_site_eV": 0.993, "nearest_neighbours_A": "1 O at 1.99, 1 O at 3.38, 1 Zr at 3.40, 1 Zr at 3.47, 1 Zr at 3.58", "height_over_the_clean_slab's_outermost_atom_A": 1.62, "most_displaced_atom_of_the_slab": "O, by 0.11 Å", "adatom's_Bader_charge_e": 0.19, "adatom's_Hirshfeld_moment_muB": 5.03, "cell's_moment_muB": 5.0, "highest_filled_and_lowest_empty_level_at_the_sampled_k_points_from_the_vacuum_eV": {"r²SCAN+rVV10": [-4.19, -3.25], "HSE06+D3(BJ)": [-4.31, -2.89]}, "adatom's_rough_share_of_the_motion_along_the_path": 0.54, "atoms_around_the_adatom_A": "Mn 0.00 0.00 0.00; O 0.05 -0.09 -1.98; O -2.85 0.78 -1.63; Zr 1.34 1.48 -2.76; Zr 1.30 -2.06 -2.47; Zr -1.79 -0.03 -3.10; O 2.53 -0.33 -2.57; O -0.72 1.88 -3.56"}}, "in_the_other_searches": {"rev-vdW-DF2": {"lowest site": {"nearest_neighbours_A": "1 O at 2.03, 1 O at 2.10, 1 Zr at 2.85, 1 O at 2.96, 1 Zr at 3.06", "size_of_the_adatom's_moment_muB": 4.66}, "saddle of the easiest hop": {"nearest_neighbours_A": "1 O at 2.36, 1 Zr at 2.86", "size_of_the_adatom's_moment_muB": 4.91}}}, "clean_surface": {"band_edges_on_a_Γ_centred_2x2_mesh_from_the_vacuum_eV": {"r²SCAN+rVV10": [-6.85, -2.73], "HSE06+D3(BJ)": [-7.54, -2.34]}, "the_same_at_the_k_points_of_the_adatom's_runs,_which_can_miss_the_edges": {"r²SCAN+rVV10": [-6.85, -2.73], "HSE06+D3(BJ)": [-7.54, -2.34]}}, "free_atom": {"moment_muB": {"r²SCAN+rVV10": 5.0, "rev-vdW-DF2": 5.0, "PBEsol": 5.0, "HSE06+D3(BJ)": 5.0}}, "notes_on_the_results": {"doubts": ["The search in r²SCAN+rVV10 and rev-vdW-DF2 ended with a site or path that DFT hadn't converged and that might change a barrier.", "In r²SCAN+rVV10 and rev-vdW-DF2 the routes are those of an earlier round of the search. The last round's corrected potential lost one of them, or put its site or top at a point that DFT hadn't converged, within 0.1 eV."]}, "run_times": ["r²SCAN+rVV10 relaxation of a clean slab (108 atoms): 218 s on 16 vCPUs (AMD EPYC).", "search for sites and paths on the learned potential PET-OMat-S v1.0.0 (109 atoms): 1,531 s on 16 vCPUs (AMD EPYC).", "r²SCAN+rVV10 single points that steer the search in the DFT code, 40 runs (109 atoms): 278 to 2,499 s each on 16 vCPUs (AMD EPYC, AMD EPYC 9755, Intel Xeon, Intel Xeon 6975P-C).", "search for sites and paths on the learned potential PET-OMat-S v1.0.0, corrected to the DFT points so far, 25 runs (109 atoms): 2,677 to 7,140 s each on 16 vCPUs (AMD EPYC, Intel Xeon).", "r²SCAN+rVV10 points that settle a minimum, and its search for lower states, in the DFT code (109 atoms): 1,406 s on 16 vCPUs (Intel Xeon).", "r²SCAN+rVV10 points that settle a saddle, and its search for lower states, in the DFT code, 8 runs (109 atoms): 538 to 2,459 s each on 16 vCPUs (AMD EPYC, Intel Xeon).", "r²SCAN+rVV10 points that settle a saddle, and its search for lower states, in the DFT code, 11 runs (109 atoms): 40 to 544 s each on one H100.", "r²SCAN+rVV10 single points that steer the search in the DFT code, 4 runs (109 atoms): 15 to 24 s each on one H100.", "r²SCAN+rVV10 points that settle a minimum, and its search for lower states, in the DFT code (109 atoms): 57 s on one H100.", "r²SCAN+rVV10 single point of a clean slab, with the search for lower states, in the DFT code (108 atoms): 150 s on 16 vCPUs (AMD EPYC).", "r²SCAN+rVV10 states of a free atom in the DFT code (1 atoms): 38 s on 8 vCPUs (AMD EPYC).", "r²SCAN+rVV10 single point of a clean slab, for its band edges, in the DFT code (108 atoms): 8 s on one H200.", "r²SCAN+rVV10 single points for the adatom's vibrations in the DFT code, 3 runs (109 atoms): 30 to 43 s each on one H100.", "rev-vdW-DF2 relaxation of a clean slab, 2 runs (108 atoms): 67 to 206 s each on 16 vCPUs (AMD EPYC).", "rev-vdW-DF2 single point of a clean slab, with the search for lower states, in the DFT code (108 atoms): 173 s on 16 vCPUs (AMD EPYC).", "rev-vdW-DF2 states of a free atom in the DFT code (1 atoms): 78 s on 8 vCPUs (Intel Xeon).", "rev-vdW-DF2 points that settle a minimum, and its search for lower states, in the DFT code (109 atoms): 43 s on one H100.", "rev-vdW-DF2 points that settle a saddle, and its search for lower states, in the DFT code, 27 runs (109 atoms): 40 to 270 s each on one H100.", "rev-vdW-DF2 single points that steer the search in the DFT code, 43 runs (109 atoms): 13 to 37 s each on one H100.", "PBEsol relaxation of a clean slab, 2 runs (108 atoms): 64 to 181 s each on 16 vCPUs (AMD EPYC).", "PBEsol single point of a clean slab, with the search for lower states, in the DFT code (108 atoms): 227 s on 16 vCPUs (Intel Xeon).", "PBEsol states of a free atom in the DFT code (1 atoms): 24 s on 8 vCPUs (Intel Xeon).", "PBEsol points that settle a minimum, and its search for lower states, in the DFT code (109 atoms): 57 s on one H100.", "PBEsol points that settle a saddle, and its search for lower states, in the DFT code, 3 runs (109 atoms): 33 to 84 s each on one H100.", "HSE06+D3(BJ) single point of a clean slab, with the search for lower states, in the DFT code (108 atoms): 49 s on one H200.", "HSE06+D3(BJ) states of a free atom in the DFT code (1 atoms): 58 s on 8 vCPUs (Intel Xeon).", "HSE06+D3(BJ) single point of a clean slab, for its band edges, in the DFT code (108 atoms): 12 s on one H200.", "HSE06+D3(BJ) single points, with the search for lower states, in the DFT code (109 atoms): 187 s on one H100."]}